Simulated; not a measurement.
{"formula": "Mg30NiAlO32", "space_group": "P4/mmm", "property": "refractive index and optical absorption", "method": {"name": "r²SCAN+U by independent particles, moved to HSE06's gap, without excitons, local fields, phonons or spin–orbit coupling", "program": "dft", "known_error": "We have no test on magnets, and in our tests on 54 other crystals with direct gaps over 1.2 eV, it missed the refractive index measured below the gap by 3% on average."}, "notes": ["In a magnet one shift for all transitions is crude, and those within an ion's own shell, which colour many such crystals, are missing.", "The onsets share the error of HSE06's gap. In our tests on 44 magnetic insulators of 3d metals, HSE06 missed the measured gap, mostly an edge of absorption, by 0.7 eV on average, and was usually too wide.", "The remaining notes are on the crystal's structure and ground state.", "In our tests on oxides, the gap in r²SCAN with a U missed measured ones by 0.5 eV on average, and was about as often too wide as too narrow.", "r²SCAN+U can choose the wrong magnetic order, or give one to a crystal that really has none."], "caution": "The crystal's structure or ground state is in some doubt; see the notes after the results.", "structure": {"cell": {"a": 8.374, "c": 8.466}, "sites": [["Mg", "1a", 0, 0, 0], ["Mg", "1b", 0, 0, 0.5], ["Mg", "2e", 0, 0.5, 0.5], ["Mg", "2f", 0, 0.5, 0], ["Mg", "4j", 0.252, 0.252, 0], ["Mg", "4k", 0.2499, 0.2499, 0.5], ["Mg", "8s", 0.2505, 0, 0.249], ["Mg", "8t", 0.2528, 0.5, 0.2472], ["Ni", "1c", 0.5, 0.5, 0], ["Al", "1d", 0.5, 0.5, 0.5], ["O", "2g", 0, 0, 0.251], ["O", "2h", 0.5, 0.5, 0.2852], ["O", "4i", 0, 0.5, 0.2528], ["O", "4l", 0.2496, 0, 0], ["O", "4m", 0.2513, 0, 0.5], ["O", "4n", 0.2443, 0.5, 0], ["O", "4o", 0.2591, 0.5, 0.5], ["O", "8r", 0.2506, 0.2506, 0.2503]], "relaxed_in": "r²SCAN+U (U = 2.4 eV on Ni)", "starting_structure": "a calculated one from the Materials Project"}, "values": {"refractive_index_at_long_wavelengths": 1.71, "electronic_permittivity": 2.91, "refractive_index_at_589_nm": 1.72, "refractive_index_at_589_nm_by_polarisation": {"across c": 1.72, "along c": 1.73}, "birefringence_at_long_wavelengths": 0.011, "birefringence_at_589_nm": 0.014, "abbe_number": null, "onset_of_direct_absorption_at_1_per_μm_eV": 5.73, "onset_above_band_gap_eV": 3.07, "onset_of_direct_absorption_at_10_per_μm_eV": 6.78, "direct_absorption_at_589_nm_per_μm": 0, "efficiency_of_an_ideal_solar_cell_0.5_μm_thick_by_direct_absorption_percent": 0.4}, "ground_state": {"method": "r²SCAN+U", "program": "dft", "energy_above_hull_meV_per_atom": 33, "magnetic_order": "ferromagnetic", "kind_of_order_is_decided_in_this_method": false}, "notes_on_the_results": {"notes": ["Every transition is moved up by 0.86 eV, which makes the least direct gap 2.72 eV, as in HSE06. The band gap in HSE06 is 2.65 eV, and without phonons nothing is absorbed between the two. The calculated cell is nearly 32 copies of a smaller one, whose bands it folds together, so the least direct gap here may be an indirect gap of that smaller cell.", "The transition across r²SCAN+U's least direct gap, at Γ in this cell's folded zone, is forbidden or nearly so: its Kane energy 2|p|²/m is under 0.01 eV. No transition at that point up to 3.0 eV higher has a mean Kane energy of 1 eV.", "Direct absorption that is under 1 per μm, but can still matter in a thick piece, begins at the least direct gap of 2.72 eV.", "Some polarisation reaches 1 per μm at 4.85 eV, and at 6.43 eV all of them do, a spread of 1.58 eV. By axis, it is first reached at 6.43 eV across c and 4.85 eV along c. In between, the strongest absorption falls back to 1.3 per μm, at 5.06 eV.", "The mean index rises by 0.0122 from 656 to 486 nm, for an Abbe number of 59.3, which doesn't count, since the crystal absorbs at or near those wavelengths.", "Sunlight (AM1.5G) offers 4.5 mA/cm² above the band gap of 2.65 eV, of which a film 500 nm thick on a mirror, with no reflection at its front, absorbs 0.2 by direct transitions. With only the radiative loss of a perfect absorber with that gap, a film's efficiency would be 0.4%.", "The remaining notes are on the crystal's structure and ground state.", "The lowest calculated mixture of competing phases rests on the fitted energy of Ni, with which that metal's compounds are usually off by 0.1 eV for each of its atoms, and seldom by over 0.3. Alloys and other metal-rich compounds of Ni are left out in r²SCAN+U, and one of them might lower the mixture.", "The magnetic order is undecided, since the lowest states are too close to rank with confidence. The spins lie 8.4 Å or more apart and hardly couple, so they would be paramagnetic at all but the lowest temperatures."]}, "run_times": {"this_property": ["HSE06 single point with band energies (64 atoms, 8 k-points, bands at 3 k-points, spin-polarised): 2.1 min on 32 vCPUs (Intel Xeon).", "r²SCAN+U single point with independent-particle optics (64 atoms, 128 k-points, 410 bands, k·p interpolation between the k-points, spin-polarised): 5.6 min on 16 vCPUs (Intel Xeon).", "r²SCAN+U single point with independent-particle optics (64 atoms, 128 k-points, 1 k-point for the optics, 87 empty bands, spin-polarised): 95 s on 16 vCPUs (AMD EPYC).", "Together these used 3.0 vCPU-hours."]}}